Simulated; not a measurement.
{"film": "organosilicate glass (SiCOH) with CH₂ as a quarter of its bridges", "gas": "HBr", "bond": "Si–C", "reaction": "Si–C + HBr → Si–Br + H–C", "method": "Plane-wave PAW DFT in VASP 6.6.1, at Γ, in fixed periodic cells with one molecule and no spin. The learned potential PET-MAD, with D3(BJ), proposed paths from each bond's roomiest sides, chose the bonds that DFT repeats, and chose the optimiser's steps. r²SCAN+rVV10 converged every minimum and saddle on its own forces at 400 eV, and relaxed down both sides of each saddle. Vibrations, and the energies that an outcome or a doubt quotes, are also at those settings. The other energies are single points at those structures, at 600 eV and with harder PAW datasets for most non-metals, in r²SCAN+rVV10, r²SCAN, rev-vdW-DF2 and PBE0-D3(BJ), of which the last three may prefer other structures. The top and the products were also tried as a triplet and with opposed spins, in r²SCAN+rVV10.", "cells": "The film is modelled by 5 periodic cells, with no surface, which were chosen from 12 for a low energy and a wide gap. Each was built from chosen groups, with no dangling bond, by Wooten, Winer and Weaire's bond switching on our own rough springs, at a chosen 1.75 g/cm³, so its chemistry is assumed, and a deposited film has more defects. The learned potential PET-MAD-S 1.6 then relaxed each, with or without a brief anneal, and kept whichever of 50 or more local disturbances lowered it, and r²SCAN+rVV10 relaxed it to zero stress. This record uses 3 of them, with their atoms relaxed again in VASP.", "atoms_in_a_cell": {"Si": 32, "C": 16, "O": 48, "H": 32}, "check_against_measurements": "These reactions missed our check against the literature, which is thin, and covers only H₂O and H₂ at Si–O, Ge–O, Si–Si and Si–N. With zero-point energies, r²SCAN+rVV10's lowest energies of reaction were 0.5 to 1.6 eV under four measured enthalpies, in silica, a sodium silicate and amorphous silicon, with one sign right. That mean error of 1.1 eV, or 530% of their size, misses both our first mark of 35% and the looser 0.3 eV that replaced it. Looking afterwards, we found each measured value between our lowest and typical ones, so these quickly made cells' most strained bonds are probably weaker than those that such measurements see. Only two of three measured orders were right, as H₂ came out harder to free from silicon than from its nitride. Two barriers met their mark of 25% on average, which says little: H₂'s release from silicon was 36% too high, and SiO₂'s typical barrier for H₂O matched a value that a model only extrapolates from the growth of cracks.", "known_errors": "In 14 such reactions of small molecules, all four functionals put the top too low against CCSD(T), by 0.16 to 0.23 eV on average (12 to 18%). So their agreement doesn't bound the error, and a rate may be 10³ to 10⁴ times too high at 25 °C, though tunnelling would raise the true one. Their energies of reaction were 0.03 to 0.05 eV off (4 to 8%). At 26 bonds in films, none of them a sulphide or selenide, our second DFT code agreed in r²SCAN+rVV10 to about 0.01 eV (1 to 2%). So did a 2×2×2 mesh, but for In₂O₃ and silicon's Si–Si, where it was 0.05 to 0.08 eV higher (3 to 13%). The search can miss the molecule's lowest pose near a bond, which leaves a barrier too low. The rest is by the learned potential. In a cell twice as wide, tops moved by 0.05 eV on average (3%) and products by 0.08 eV (13%), mostly down. The choice of random bonds leaves a typical value unsure by about 0.2 eV (11% of a top, and 27% of an energy of reaction), and a lowest value depends on these cells' few most strained bonds. In eight cases of silicon's compounds with no metal, a search with twice the effort moved no lowest or median top or energy of reaction by over 0.07 eV (7% of their mean size).", "definitions": "The molecule H–Y splits across one of the film's bonds M–X, to give M–Y and X–H. Here M is Si, X is C, and Y is the molecule's Br. Energies over the free gas include the strain of making room in a cell of fixed volume, which a surface would spare, and which can outweigh the bonds' own energies in a dense film or for a large molecule. The molecule reacts alone, inside the film. A second molecule, a surface, a charge or a radical can lower the barrier greatly. Other reactions, as where H goes to an atom that isn't bonded to M, weren't searched, and may be easier or end lower. These products too may lie lower once they have moved further apart. The top is the path's highest saddle, and the barrier counts from the lowest minimum found before it, which is usually the intact molecule near the bond or bound to M. Its way through the film to that minimum isn't included, and may be the slower step. The potential also proposed other forms of the molecule and of the products near the path's two ends, and the ways between those and the path weren't followed. The energy of reaction is that of the products' lowest form found. Where the film relaxed lower once the gas was taken away, energies count from that. Rates are for one bond, by harmonic transition-state theory, with no tunnelling or back reaction. Only the molecule, M, X and X's own H vibrate, none more softly than 60 cm⁻¹. A prefactor goes with the barrier as given, and so holds the zero-point term. The rate at 1 bar is the rate once there times the chance that a molecule is there, in equilibrium with an ideal gas, and free energies have each gas at 1 bar. The film needn't last at these temperatures.", "search": "The cells have 96 such bonds. The potential searched 24 at random, and 24 more whose tops or products were their cell's lowest in a quicker look at the rest. At the random ones it found a saddle at 24. Those counts aren't DFT's.", "summary_eV": {"the lowest top over the free gas": {"r²SCAN+rVV10": 0.88, "r²SCAN": 1.17, "rev-vdW-DF2": 0.9, "PBE0-D3(BJ)": 0.94}, "the barrier at the bond with the lowest top": {"r²SCAN+rVV10": 1.39, "r²SCAN": 1.39, "rev-vdW-DF2": 1.39, "PBE0-D3(BJ)": 1.48}, "the lowest energy of reaction": {"r²SCAN+rVV10": -1.13, "r²SCAN": -0.87, "rev-vdW-DF2": -1.04, "PBE0-D3(BJ)": -1.2}, "a typical top over the free gas": {"r²SCAN+rVV10": 1.51, "r²SCAN": 1.8, "rev-vdW-DF2": 1.51, "PBE0-D3(BJ)": 1.54, "note": "It's over 3 bonds."}, "a typical barrier": {"r²SCAN+rVV10": 1.78, "r²SCAN": 1.8, "rev-vdW-DF2": 1.77, "PBE0-D3(BJ)": 1.84, "note": "It's over 3 bonds."}, "a typical energy of reaction": {"r²SCAN+rVV10": 0.27, "r²SCAN": 0.57, "rev-vdW-DF2": 0.38, "PBE0-D3(BJ)": 0.25, "note": "It's over 3 bonds."}}, "methods_agree_on": {"the sign of the lowest energy of reaction": true, "the sign of a typical energy of reaction": true, "the order of the bonds' tops": true, "the order of their energies of reaction": false}, "bonds": [{"cell": 1, "atoms_M_and_X": [7, 37], "chosen_for": "a low top", "outcome": "The path has 2 saddles. With the rest of the film held, the reacting atoms have no unstable vibration at the top, so their softest stands in for it, and any rate is rougher.", "over_the_free_gas_and_the_bare_film_eV": {"before the top": {"r²SCAN+rVV10": -0.51, "r²SCAN": -0.22, "rev-vdW-DF2": -0.49, "PBE0-D3(BJ)": -0.54}, "top": {"r²SCAN+rVV10": 0.88, "r²SCAN": 1.17, "rev-vdW-DF2": 0.9, "PBE0-D3(BJ)": 0.94}, "products": {"r²SCAN+rVV10": 0.08, "r²SCAN": 0.32, "rev-vdW-DF2": 0.11, "PBE0-D3(BJ)": 0.04}}, "barrier_eV": {"r²SCAN+rVV10": 1.39, "r²SCAN": 1.39, "rev-vdW-DF2": 1.39, "PBE0-D3(BJ)": 1.48}, "r²SCAN+rVV10": {"zero-point_energies_to_add_eV": {"before the top": 0.05, "top": 0.09, "products": 0.17}, "each_step's_start,_saddle_and_end_over_the_path's_start,_at_the_search's_settings,_eV": [[0.0, 1.36, 0.62], [0.62, 1.4, 0.6]], "bare_film": {"M's_neighbours_Å": "O 1.63, O 1.65, C 1.85, C 1.87", "X's_neighbours_Å": "H 1.10, H 1.10, Si 1.87, Si 1.87", "angles_at_X_from_M_degrees": [109, 110, 111], "distances_Å": {"M–X": 1.87}, "Bader_charges": {"M": 3.04, "X": -1.44}, "gap_at_Γ_eV": {"r²SCAN+rVV10": 5.5, "PBE0-D3(BJ)": 7.17}}, "before the top": {"distances_Å": {"M–X": 1.87, "M–Y": 3.98, "Y–H": 1.45, "X–H": 3.47}, "Bader_charges": {"M": 3.03, "X": -1.45, "Y": -0.23, "H": 0.22}, "Y's_neighbours_Å": "H 1.45", "gap_at_Γ_eV": {"r²SCAN+rVV10": 5.57, "PBE0-D3(BJ)": 7.26}}, "top": {"distances_Å": {"M–X": 2.68, "M–Y": 3.2, "Y–H": 2.9, "X–H": 1.12}, "Bader_charges": {"M": 2.94, "X": -0.71, "Y": -0.76, "H": -0.08}, "gap_at_Γ_eV": {"r²SCAN+rVV10": 3.02, "PBE0-D3(BJ)": 4.55}}, "products": {"distances_Å": {"M–X": 4.05, "M–Y": 2.25, "Y–H": 2.64, "X–H": 1.09}, "Bader_charges": {"M": 3.0, "X": -0.73, "Y": -0.71, "H": 0.03}, "Y's_neighbours_Å": "Si 2.25", "gap_at_Γ_eV": {"r²SCAN+rVV10": 5.47, "PBE0-D3(BJ)": 7.15}}, "atoms_about_M_at_the_top_Å": "Si(M) 0.00 0.00 0.00; O -0.67 -0.13 1.42; O -0.03 -1.46 -0.68; C -0.15 1.29 -1.26; H(H) 1.86 -0.10 0.78; H 0.39 0.96 -2.15; H 0.21 2.26 -0.90; C(X) 2.67 -0.26 0.01; H 2.62 0.54 -0.72; O -2.62 -0.07 -1.16; Si -1.97 1.35 -1.62; Br(Y) 1.01 2.51 1.72; H 1.80 -2.71 1.36; Si 2.87 -1.99 -0.69; O 1.98 -2.13 -2.08; H 3.52 -0.02 0.67; O 0.93 -0.35 3.58; H 3.34 3.61 0.65; O 4.40 -2.13 -1.17", "rates": {"25 °C": {"log10_prefactor_per_s": 12.0, "log10_rate_once_there_per_s": -11.6, "log10_rate_at_1_bar_per_s": -11.7, "its_range_over_the_methods": [-15.9, -11.6], "free_energy_of_reaction_eV": 0.69}, "400 °C": {"log10_prefactor_per_s": 12.5, "log10_rate_once_there_per_s": 2.1, "log10_rate_at_1_bar_per_s": -1.6, "its_range_over_the_methods": [-3.8, -1.6], "free_energy_of_reaction_eV": 1.26}, "900 °C": {"log10_prefactor_per_s": 12.7, "log10_rate_once_there_per_s": 6.7, "log10_rate_at_1_bar_per_s": 1.7, "its_range_over_the_methods": [0.5, 1.7], "free_energy_of_reaction_eV": 2.0}}}}, {"cell": 1, "atoms_M_and_X": [30, 45], "chosen_for": "being typical", "outcome": "The path has one saddle.", "over_the_free_gas_and_the_bare_film_eV": {"before the top": {"r²SCAN+rVV10": -0.54, "r²SCAN": -0.25, "rev-vdW-DF2": -0.52, "PBE0-D3(BJ)": -0.57}, "top": {"r²SCAN+rVV10": 1.36, "r²SCAN": 1.66, "rev-vdW-DF2": 1.43, "PBE0-D3(BJ)": 1.37}, "products": {"r²SCAN+rVV10": 0.05, "r²SCAN": 0.33, "rev-vdW-DF2": 0.3, "PBE0-D3(BJ)": -0.02}}, "barrier_eV": {"r²SCAN+rVV10": 1.91, "r²SCAN": 1.91, "rev-vdW-DF2": 1.96, "PBE0-D3(BJ)": 1.94}, "r²SCAN+rVV10": {"zero-point_energies_to_add_eV": {"before the top": 0.04, "top": 0.1, "products": 0.16}, "top's_imaginary_wavenumber_with_the_rest_of_the_film_held_per_cm": 88, "bare_film": {"M's_neighbours_Å": "O 1.64, O 1.65, C 1.85, C 1.86", "X's_neighbours_Å": "H 1.09, H 1.10, Si 1.85, Si 1.85", "angles_at_X_from_M_degrees": [110, 110, 111], "distances_Å": {"M–X": 1.85}, "Bader_charges": {"M": 3.03, "X": -1.45}, "gap_at_Γ_eV": {"r²SCAN+rVV10": 5.5, "PBE0-D3(BJ)": 7.17}}, "before the top": {"distances_Å": {"M–X": 1.85, "M–Y": 4.52, "Y–H": 1.44, "X–H": 3.7}, "Bader_charges": {"M": 3.03, "X": -1.44, "Y": -0.16, "H": 0.18}, "Y's_neighbours_Å": "H 1.44", "gap_at_Γ_eV": {"r²SCAN+rVV10": 5.53, "PBE0-D3(BJ)": 7.24}}, "top": {"distances_Å": {"M–X": 2.44, "M–Y": 2.95, "Y–H": 2.27, "X–H": 1.14}, "Bader_charges": {"M": 2.92, "X": -0.88, "Y": -0.66, "H": -0.08}, "gap_at_Γ_eV": {"r²SCAN+rVV10": 3.51, "PBE0-D3(BJ)": 5.07}}, "products": {"distances_Å": {"M–X": 3.68, "M–Y": 2.22, "Y–H": 2.54, "X–H": 1.08}, "Bader_charges": {"M": 3.01, "X": -0.8, "Y": -0.69, "H": 0.08}, "Y's_neighbours_Å": "Si 2.22", "gap_at_Γ_eV": {"r²SCAN+rVV10": 5.52, "PBE0-D3(BJ)": 7.2}}, "atoms_about_M_at_the_top_Å": "Si(M) 0.00 0.00 0.00; O 0.29 1.26 -0.98; O -0.59 0.70 1.35; C -1.15 -1.33 -0.46; H(H) 1.77 -0.38 0.35; H -2.05 -1.18 0.13; H -0.73 -2.31 -0.22; C(X) 2.01 0.03 1.38; H 1.83 1.09 1.51; Br(Y) 1.77 -2.02 -1.22; Si -0.36 2.77 -1.00; O -0.05 -1.42 2.88; H 3.09 -0.12 1.22; Si 1.49 -0.96 2.86; O 2.36 -2.33 3.01; O 1.89 0.02 4.07", "rates": {"25 °C": {"log10_prefactor_per_s": 10.9, "log10_rate_once_there_per_s": -21.3, "log10_rate_at_1_bar_per_s": -21.3, "its_range_over_the_methods": [-24.6, -21.3], "free_energy_of_reaction_eV": 0.65}, "400 °C": {"log10_prefactor_per_s": 11.4, "log10_rate_once_there_per_s": -2.9, "log10_rate_at_1_bar_per_s": -5.9, "its_range_over_the_methods": [-8.1, -5.9], "free_energy_of_reaction_eV": 1.21}, "900 °C": {"log10_prefactor_per_s": 11.5, "log10_rate_once_there_per_s": 3.3, "log10_rate_at_1_bar_per_s": -1.0, "its_range_over_the_methods": [-2.3, -1.0], "free_energy_of_reaction_eV": 1.94}}}}, {"cell": 2, "atoms_M_and_X": [12, 33], "chosen_for": "being typical", "no_result": "r²SCAN+rVV10 gave no result here. The search hadn't ended after 240 DFT calculations."}, {"cell": 2, "atoms_M_and_X": [15, 43], "chosen_for": "low products", "outcome": "The path has one saddle.", "over_the_free_gas_and_the_bare_film_eV": {"before the top": {"r²SCAN+rVV10": -0.4, "r²SCAN": -0.12, "rev-vdW-DF2": -0.37, "PBE0-D3(BJ)": -0.46}, "top": {"r²SCAN+rVV10": 2.93, "r²SCAN": 3.24, "rev-vdW-DF2": 2.84, "PBE0-D3(BJ)": 2.89}, "products": {"r²SCAN+rVV10": -1.13, "r²SCAN": -0.87, "rev-vdW-DF2": -1.04, "PBE0-D3(BJ)": -1.2}}, "barrier_eV": {"r²SCAN+rVV10": 3.33, "r²SCAN": 3.36, "rev-vdW-DF2": 3.21, "PBE0-D3(BJ)": 3.34}, "r²SCAN+rVV10": {"zero-point_energies_to_add_eV": {"before the top": 0.04, "top": 0.07, "products": 0.15}, "top's_imaginary_wavenumber_with_the_rest_of_the_film_held_per_cm": 685, "bare_film": {"M's_neighbours_Å": "O 1.62, O 1.64, C 1.85, C 1.87", "X's_neighbours_Å": "H 1.10, H 1.10, Si 1.87, Si 1.87", "angles_at_X_from_M_degrees": [103, 114, 116], "distances_Å": {"M–X": 1.87}, "Bader_charges": {"M": 3.05, "X": -1.46}, "gap_at_Γ_eV": {"r²SCAN+rVV10": 5.43, "PBE0-D3(BJ)": 7.13}}, "before the top": {"distances_Å": {"M–X": 1.86, "M–Y": 4.09, "Y–H": 1.44, "X–H": 4.43}, "Bader_charges": {"M": 3.05, "X": -1.44, "Y": -0.22, "H": 0.22}, "Y's_neighbours_Å": "H 1.44", "gap_at_Γ_eV": {"r²SCAN+rVV10": 5.47, "PBE0-D3(BJ)": 7.19}}, "top": {"distances_Å": {"M–X": 2.16, "M–Y": 2.39, "Y–H": 3.57, "X–H": 1.65}, "Bader_charges": {"M": 2.91, "X": -1.31, "Y": -0.7, "H": 0.57}, "other_bonds_changed": {"made": {"O–H(H)": 1}}, "gap_at_Γ_eV": {"r²SCAN+rVV10": 4.65, "PBE0-D3(BJ)": 6.3}}, "products": {"distances_Å": {"M–X": 3.65, "M–Y": 2.22, "Y–H": 5.69, "X–H": 1.09}, "Bader_charges": {"M": 3.01, "X": -0.72, "Y": -0.7, "H": 0.02}, "Y's_neighbours_Å": "Si 2.22", "gap_at_Γ_eV": {"r²SCAN+rVV10": 5.42, "PBE0-D3(BJ)": 7.14}}, "atoms_about_M_at_the_top_Å": "Si(M) 0.00 0.00 0.00; O -1.42 0.59 -0.49; O 0.01 -1.71 -0.66; C 1.05 1.22 0.90; H(H) 0.00 -1.07 -1.51; C(X) 0.95 0.21 -1.93; H 0.44 1.55 1.75; Br(Y) -0.88 -1.06 1.95; H 1.25 2.07 0.24; H 2.01 0.14 -1.64; H 0.76 1.24 -2.24; Si 2.58 0.42 1.46; Si 1.09 -2.83 -1.30; Si 0.79 -0.91 -3.45; H -0.86 2.44 -2.62; O 1.01 -2.47 -2.87; O -0.78 -0.77 -3.90; H -0.84 -0.62 4.60; H -0.73 -2.35 4.56", "rates": {"25 °C": {"log10_prefactor_per_s": 11.7, "log10_rate_once_there_per_s": -44.6, "log10_rate_at_1_bar_per_s": -45.6, "its_range_over_the_methods": [-50.8, -44.1], "free_energy_of_reaction_eV": -0.54}, "400 °C": {"log10_prefactor_per_s": 11.9, "log10_rate_once_there_per_s": -13.0, "log10_rate_at_1_bar_per_s": -17.3, "its_range_over_the_methods": [-19.6, -16.6], "free_energy_of_reaction_eV": 0.02}, "900 °C": {"log10_prefactor_per_s": 12.0, "log10_rate_once_there_per_s": -2.3, "log10_rate_at_1_bar_per_s": -7.6, "its_range_over_the_methods": [-8.9, -7.2], "free_energy_of_reaction_eV": 0.73}}}}, {"cell": 2, "atoms_M_and_X": [17, 39], "chosen_for": "being typical", "outcome": "The path has one saddle.", "over_the_free_gas_and_the_bare_film_eV": {"before the top": {"r²SCAN+rVV10": 0.22, "r²SCAN": 0.55, "rev-vdW-DF2": 0.27, "PBE0-D3(BJ)": 0.2}, "top": {"r²SCAN+rVV10": 1.44, "r²SCAN": 1.76, "rev-vdW-DF2": 1.47, "PBE0-D3(BJ)": 1.46}, "products": {"r²SCAN+rVV10": 0.37, "r²SCAN": 0.72, "rev-vdW-DF2": 0.46, "PBE0-D3(BJ)": 0.37}}, "barrier_eV": {"r²SCAN+rVV10": 1.21, "r²SCAN": 1.22, "rev-vdW-DF2": 1.19, "PBE0-D3(BJ)": 1.26}, "r²SCAN+rVV10": {"zero-point_energies_to_add_eV": {"before the top": 0.08, "top": 0.07, "products": 0.17}, "top's_imaginary_wavenumber_with_the_rest_of_the_film_held_per_cm": 75, "bare_film": {"M's_neighbours_Å": "O 1.64, O 1.65, C 1.85, C 1.87", "X's_neighbours_Å": "H 1.10, H 1.10, Si 1.85, Si 1.85", "angles_at_X_from_M_degrees": [109, 109, 110], "distances_Å": {"M–X": 1.85}, "Bader_charges": {"M": 3.03, "X": -1.49}, "gap_at_Γ_eV": {"r²SCAN+rVV10": 5.43, "PBE0-D3(BJ)": 7.13}}, "before the top": {"distances_Å": {"M–X": 1.85, "M–Y": 3.68, "Y–H": 1.43, "X–H": 2.66}, "Bader_charges": {"M": 3.02, "X": -1.5, "Y": -0.14, "H": 0.15}, "Y's_neighbours_Å": "H 1.43", "gap_at_Γ_eV": {"r²SCAN+rVV10": 5.48, "PBE0-D3(BJ)": 7.19}}, "top": {"distances_Å": {"M–X": 2.21, "M–Y": 2.73, "Y–H": 2.05, "X–H": 1.17}, "Bader_charges": {"M": 2.95, "X": -1.13, "Y": -0.64, "H": 0.08}, "gap_at_Γ_eV": {"r²SCAN+rVV10": 4.52, "PBE0-D3(BJ)": 6.09}}, "products": {"distances_Å": {"M–X": 3.34, "M–Y": 2.25, "Y–H": 2.46, "X–H": 1.08}, "Bader_charges": {"M": 2.98, "X": -0.82, "Y": -0.68, "H": 0.04}, "Y's_neighbours_Å": "Si 2.25", "gap_at_Γ_eV": {"r²SCAN+rVV10": 5.36, "PBE0-D3(BJ)": 7.06}}, "atoms_about_M_at_the_top_Å": "Si(M) 0.00 0.00 0.00; O 0.63 1.39 -0.53; O 1.38 -0.91 0.15; H(H) -0.74 0.70 1.49; C -1.06 -1.12 -1.03; C(X) -0.02 0.11 2.21; H -1.08 -2.12 -0.60; H -2.08 -0.74 -1.09; H 1.02 0.45 2.23; Br(Y) -2.31 1.40 0.39; Si 0.75 1.72 -2.13; Si 1.59 -2.43 0.70; H -0.54 0.67 3.01; O 0.28 -2.72 1.62; Si -0.26 -1.67 2.74; O -1.79 -2.01 3.01; O 0.64 -1.72 4.05; H -2.71 3.76 -1.25; H -4.34 1.35 -1.76", "rates": {"25 °C": {"log10_prefactor_per_s": 12.8, "log10_rate_once_there_per_s": -7.7, "log10_rate_at_1_bar_per_s": -20.4, "its_range_over_the_methods": [-25.9, -20.4], "free_energy_of_reaction_eV": 0.99}, "400 °C": {"log10_prefactor_per_s": 12.8, "log10_rate_once_there_per_s": 3.7, "log10_rate_at_1_bar_per_s": -6.1, "its_range_over_the_methods": [-8.6, -6.1], "free_energy_of_reaction_eV": 1.56}, "900 °C": {"log10_prefactor_per_s": 12.8, "log10_rate_once_there_per_s": 7.6, "log10_rate_at_1_bar_per_s": -1.2, "its_range_over_the_methods": [-2.6, -1.2], "free_energy_of_reaction_eV": 2.3}}}}, {"cell": 3, "atoms_M_and_X": [4, 41], "chosen_for": "being typical", "outcome": "The path has one saddle. The barrier counts from another minimum of the molecule's, which lies 0.02 eV under the path's start.", "over_the_free_gas_and_the_bare_film_eV": {"before the top": {"r²SCAN+rVV10": -0.51, "r²SCAN": -0.27, "rev-vdW-DF2": -0.53, "PBE0-D3(BJ)": -0.55}, "top": {"r²SCAN+rVV10": 1.72, "r²SCAN": 1.99, "rev-vdW-DF2": 1.64, "PBE0-D3(BJ)": 1.78}, "products": {"r²SCAN+rVV10": 0.4, "r²SCAN": 0.67, "rev-vdW-DF2": 0.39, "PBE0-D3(BJ)": 0.39}}, "barrier_eV": {"r²SCAN+rVV10": 2.23, "r²SCAN": 2.26, "rev-vdW-DF2": 2.17, "PBE0-D3(BJ)": 2.33}, "r²SCAN+rVV10": {"zero-point_energies_to_add_eV": {"before the top": 0.04, "top": 0.08, "products": 0.15}, "top's_imaginary_wavenumber_with_the_rest_of_the_film_held_per_cm": 113, "bare_film": {"M's_neighbours_Å": "O 1.62, O 1.62, O 1.63, C 1.84", "X's_neighbours_Å": "H 1.10, H 1.10, Si 1.84, Si 1.86", "angles_at_X_from_M_degrees": [110, 110, 110], "distances_Å": {"M–X": 1.84}, "Bader_charges": {"M": 3.15, "X": -1.45}, "gap_at_Γ_eV": {"r²SCAN+rVV10": 5.35, "PBE0-D3(BJ)": 7.01}}, "before the top": {"distances_Å": {"M–X": 1.84, "M–Y": 5.98, "Y–H": 1.45, "X–H": 4.92}, "Bader_charges": {"M": 3.15, "X": -1.46, "Y": -0.26, "H": 0.24}, "Y's_neighbours_Å": "H 1.45", "gap_at_Γ_eV": {"r²SCAN+rVV10": 5.36, "PBE0-D3(BJ)": 7.08}}, "top": {"distances_Å": {"M–X": 2.51, "M–Y": 3.09, "Y–H": 2.32, "X–H": 1.14}, "Bader_charges": {"M": 3.13, "X": -0.82, "Y": -0.7, "H": -0.09}, "gap_at_Γ_eV": {"r²SCAN+rVV10": 3.07, "PBE0-D3(BJ)": 4.61}}, "products": {"distances_Å": {"M–X": 3.59, "M–Y": 2.25, "Y–H": 3.23, "X–H": 1.1}, "Bader_charges": {"M": 3.13, "X": -0.73, "Y": -0.7, "H": 0.02}, "Y's_neighbours_Å": "Si 2.25", "gap_at_Γ_eV": {"r²SCAN+rVV10": 5.14, "PBE0-D3(BJ)": 6.84}}, "atoms_about_M_at_the_top_Å": "Si(M) 0.00 0.00 0.00; O -0.24 -0.65 1.41; O -1.17 0.91 -0.53; O 1.39 0.80 0.00; H(H) -0.11 -1.11 -1.49; C(X) 0.76 -0.91 -2.21; H 0.93 0.14 -2.46; O 2.34 -1.82 0.00; Si 0.59 -1.18 2.69; Br(Y) -1.31 -2.77 -0.40; Si 2.25 -1.89 -1.64; H 0.27 -1.41 -3.06; H -1.98 -0.40 -2.80; H -3.06 -1.27 -1.74; H 3.55 -0.01 -2.25; O 1.98 -3.45 -2.04; C 3.74 -1.10 -2.35", "rates": {"25 °C": {"log10_prefactor_per_s": 11.6, "log10_rate_once_there_per_s": -26.1, "log10_rate_at_1_bar_per_s": -26.2, "its_range_over_the_methods": [-29.7, -25.1], "free_energy_of_reaction_eV": 0.99}, "400 °C": {"log10_prefactor_per_s": 12.0, "log10_rate_once_there_per_s": -4.7, "log10_rate_at_1_bar_per_s": -8.1, "its_range_over_the_methods": [-10.1, -7.5], "free_energy_of_reaction_eV": 1.55}, "900 °C": {"log10_prefactor_per_s": 12.1, "log10_rate_once_there_per_s": 2.5, "log10_rate_at_1_bar_per_s": -2.2, "its_range_over_the_methods": [-3.3, -1.8], "free_energy_of_reaction_eV": 2.27}}}}, {"cell": 3, "atoms_M_and_X": [8, 45], "chosen_for": "a low top", "outcome": "The path has one saddle. The barrier counts from another minimum of the molecule's, which lies 0.29 eV under the path's start. With the rest of the film held, the reacting atoms have no unstable vibration at the top, so their softest stands in for it, and any rate is rougher.", "over_the_free_gas_and_the_bare_film_eV": {"before the top": {"r²SCAN+rVV10": -0.17, "r²SCAN": 0.11, "rev-vdW-DF2": -0.11, "PBE0-D3(BJ)": -0.2}, "top": {"r²SCAN+rVV10": 0.96, "r²SCAN": 1.26, "rev-vdW-DF2": 1.0, "PBE0-D3(BJ)": 0.98}, "products": {"r²SCAN+rVV10": 0.11, "r²SCAN": 0.42, "rev-vdW-DF2": 0.05, "PBE0-D3(BJ)": 0.12}}, "barrier_eV": {"r²SCAN+rVV10": 1.14, "r²SCAN": 1.15, "rev-vdW-DF2": 1.11, "PBE0-D3(BJ)": 1.18}, "r²SCAN+rVV10": {"zero-point_energies_to_add_eV": {"before the top": 0.04, "top": 0.1, "products": 0.18}, "bare_film": {"M's_neighbours_Å": "O 1.63, O 1.64, C 1.87, C 1.88", "X's_neighbours_Å": "H 1.10, H 1.10, Si 1.87, Si 1.87", "angles_at_X_from_M_degrees": [108, 108, 120], "distances_Å": {"M–X": 1.87}, "Bader_charges": {"M": 3.03, "X": -1.44}, "gap_at_Γ_eV": {"r²SCAN+rVV10": 5.35, "PBE0-D3(BJ)": 7.01}}, "before the top": {"distances_Å": {"M–X": 1.88, "M–Y": 4.09, "Y–H": 1.53, "X–H": 4.57}, "Bader_charges": {"M": 3.03, "X": -1.44, "Y": -0.42, "H": 0.37}, "Y's_neighbours_Å": "H 1.53", "gap_at_Γ_eV": {"r²SCAN+rVV10": 5.4, "PBE0-D3(BJ)": 7.07}}, "top": {"distances_Å": {"M–X": 2.57, "M–Y": 3.32, "Y–H": 2.41, "X–H": 1.14}, "Bader_charges": {"M": 2.97, "X": -0.78, "Y": -0.73, "H": -0.05}, "gap_at_Γ_eV": {"r²SCAN+rVV10": 3.27, "PBE0-D3(BJ)": 4.82}}, "products": {"distances_Å": {"M–X": 3.42, "M–Y": 2.29, "Y–H": 2.72, "X–H": 1.08}, "Bader_charges": {"M": 3.0, "X": -0.76, "Y": -0.7, "H": 0.05}, "Y's_neighbours_Å": "Si 2.29", "gap_at_Γ_eV": {"r²SCAN+rVV10": 5.41, "PBE0-D3(BJ)": 7.09}}, "atoms_about_M_at_the_top_Å": "Si(M) 0.00 0.00 0.00; O -0.07 -1.56 -0.25; O -1.39 0.52 0.56; C 0.96 1.15 -1.04; H(H) 1.28 -0.15 1.46; H 1.91 0.64 -1.25; H 1.20 2.05 -0.46; H -0.35 0.02 2.46; C(X) 0.73 -0.15 2.46; H 1.22 0.68 2.99; Br(Y) 3.18 -0.95 0.21; Si 1.14 -1.84 3.15; H 3.40 -2.20 -1.89; O 2.70 -1.87 3.57; O 0.23 -1.98 4.52; H 4.56 0.31 2.05; H 4.42 -3.13 1.18", "rates": {"25 °C": {"log10_prefactor_per_s": 11.6, "log10_rate_once_there_per_s": -7.6, "log10_rate_at_1_bar_per_s": -12.8, "its_range_over_the_methods": [-17.9, -12.8], "free_energy_of_reaction_eV": 0.73}, "400 °C": {"log10_prefactor_per_s": 12.4, "log10_rate_once_there_per_s": 3.9, "log10_rate_at_1_bar_per_s": -2.7, "its_range_over_the_methods": [-4.9, -2.7], "free_energy_of_reaction_eV": 1.29}, "900 °C": {"log10_prefactor_per_s": 12.7, "log10_rate_once_there_per_s": 7.8, "log10_rate_at_1_bar_per_s": 0.9, "its_range_over_the_methods": [-0.4, 0.9], "free_energy_of_reaction_eV": 2.02}}}}], "run_times": ["r²SCAN+rVV10 relaxation of the film alone, in VASP, 3 runs (128 atoms): 240 to 320 s each on 16 vCPUs (AMD EPYC, Intel Xeon).", "a search for the reaction's paths with the learned potential PET-MAD and D3(BJ), 3 runs (130 atoms): 3,739 to 5,495 s each on 8 vCPUs (AMD EPYC, Intel Xeon).", "r²SCAN+rVV10 search for the saddle and its two sides, in VASP, with the learned potential PET-MAD choosing the steps, 7 runs (130 atoms): 1,600 to 12,946 s each on 16 vCPUs (AMD EPYC, Intel Xeon).", "r²SCAN+rVV10 relaxation of the products, in VASP, with the learned potential PET-MAD choosing the steps, 7 runs (130 atoms): 206 to 360 s each on 16 vCPUs (AMD EPYC, Intel Xeon).", "single points in r²SCAN+rVV10, then rev-vdW-DF2, then r²SCAN, then PBE0-D3(BJ), in VASP, 22 runs (2 to 130 atoms): 338 to 2,111 s each on 16 vCPUs (AMD EPYC, Intel Xeon).", "r²SCAN+rVV10 vibrations of the reacting atoms, by finite differences, in VASP, 24 runs (128 to 130 atoms): 869 to 3,019 s each on 16 vCPUs (AMD EPYC, Intel Xeon).", "r²SCAN+rVV10 single points with no spin, opposed spins and as a triplet, in VASP, 12 runs (130 atoms): 442 to 2,447 s each on 16 vCPUs (AMD EPYC, Intel Xeon).", "r²SCAN+rVV10 relaxation of the film once the gas is taken out, in VASP, with the learned potential PET-MAD choosing the steps, 6 runs (128 atoms): 262 to 472 s each on 16 vCPUs (AMD EPYC, Intel Xeon).", "r²SCAN+rVV10 relaxation and vibrations of the free gas, in VASP (2 atoms): 370 s on 16 vCPUs (AMD EPYC)."]}